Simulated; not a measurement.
{"formula": "CoPt", "space_group": "P4/mmm", "property": "magnetic ground state among collinear orders", "method": {"name": "r²SCAN", "program": "dft", "known_error": "On metals of V to Ni other than oxides and halides in our tests, it told rightly whether a magnet has a net moment or is an antiferromagnet in 82 of 96, made strong magnets' net moments 14% too large on average, and gave moments to 13 of 22 that have no magnetic order. Its competing phases and elements may have used any of our builds. Put on one zero, their energies agreed within 0.13 meV per atom in nine of ten, but about one magnetic run in fifty ended in another state."}, "notes": ["The moments are spins alone, and a site's is that within a sphere whose radius is about 0.4 of its atom's shortest bond.", "The values with spin–orbit coupling rest on a further run, with no atom moved and the spins started along c. All the others leave it out.", "Moments that are too large can reverse the polarisation's sign, as they do in iron.", "r²SCAN puts the magnetic metals Cr, Fe and Co too low in energy beside many of their compounds, so one that has been made can seem unstable, most of all where that element is among its competing phases.", "In our tests r²SCAN made most magnetic metals' net moments too large, a few by over half. A weak moment can be several times too large, and even a large one may not be real."], "caution": "Some of these results are doubtful; see the notes after them.", "structure": {"cell": {"a": 2.675, "c": 3.732}, "sites": [["Co", "1a", 0, 0, 0], ["Pt", "1d", 0.5, 0.5, 0.5]], "relaxed_in": "r²SCAN", "starting_structure": "a measured one from the Crystallography Open Database"}, "values": {"magnetic_order": "ferromagnetic", "kind_of_order_is_decided_in_this_method": true, "net_moment_μB_per_formula_unit": 2.45, "magnetisation_T": 1.07, "site_moments_μB": {"Co": 2.2, "Pt": 0.39}, "spin_polarisation_at_fermi_level_percent": -59, "with_spin_orbit": {"sizes_of_spin_moments_μB": {"Co": 2.19, "Pt": 0.39}, "net_spin_moment_μB_per_formula_unit": 2.44}, "without_it_on_the_same_k_points": {"sizes_of_spin_moments_μB": {"Co": 2.2, "Pt": 0.39}, "net_spin_moment_μB_per_formula_unit": 2.46}, "list_of_orders": [{"order": "parallel spins", "energy_meV_per_magnetic_atom": 0}, {"order": "spins opposed in none of the Co–Co pairs at 2.68 Å, half at 3.73 Å and none at 3.78 Å", "energy_meV_per_magnetic_atom": 31}, {"order": "spins opposed in none of the Co–Co pairs at 2.68 Å, all at 3.73 Å and none at 3.78 Å", "energy_meV_per_magnetic_atom": 36}, {"order": "spins opposed in half of the Co–Co pairs at 2.68 Å, none at 3.73 Å and all at 3.78 Å", "energy_meV_per_magnetic_atom": 57}, {"order": "spins opposed in all of the Co–Co pairs at 2.68 Å, all at 3.73 Å and none at 3.78 Å", "energy_meV_per_magnetic_atom": 155}]}, "measured": ["The measured magnetic order is ferromagnetic (quoted by Huth et al., Beilstein Journal of Nanotechnology, 2012).", "The measured net moment is 2.4 μB per formula unit (quoted by Shick and Mryasov, arXiv:cond-mat/0210157, 2002).", "The measured ordered moment of its Co atoms is 1.7 μB, on a powder (quoted by Galanakis et al., arXiv:cond-mat/0002110, 2000).", "The measured ordered moment of its Pt atoms is 0.3 μB (quoted by Paudyal et al., arXiv:cond-mat/0312215, 2003).", "A real order can be non-collinear, or repeat over a longer distance than any of the few arrangements that are calculated.", "A measured moment includes the orbital part, which a calculation without spin–orbit coupling leaves out.", "An ordered moment that is measured by neutrons includes the orbital part, and in an antiferromagnet is lowered by zero-point fluctuations of the spins, while a calculated one is the spin within a sphere.", "Measured: net moment 1.2 μB/atom."], "ground_state": {"method": "r²SCAN", "program": "dft", "energy_above_hull_meV_per_atom": 2}, "notes_on_the_results": {"notes": ["By their coarse meshes of k-points, the list's energies can be several meV off.", "The polarisation is averaged over about 0.1 eV, and is negative since it favours the minority spin.", "This is the lowest state found from ten collinear starts. The list's distances and energies, per Co, are from rougher runs with fewer k-points, on the structure relaxed from parallel spins. With the two compared states relaxed and with the full k-points, the best other state (spins opposed in none of the pairs at 2.68 Å, all at 3.73 Å and none at 3.78 Å) lies 25 meV per Co higher. The list leaves out further states, from +141 up.", "The best other state, which lay at +36 meV per Co in the rougher runs, has relaxed into a structure that differs from the ground state's by a strain of up to 2.3%. A start with parallel spins that is relaxed from there reaches no clearly lower form."]}}